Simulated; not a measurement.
{"formula": "Rb2AgI3", "space_group": "Pnma", "property": "band gap", "method": {"name": "HSE06, without phonons or spin–orbit coupling, but for the values that name the coupling", "program": "dft", "known_error": "In our tests on 80 compounds of Cu or Ag, HSE06 missed the measured gap by 0.35 eV on average, and was usually too narrow."}, "notes": ["HSE06's band edges were sought on its k-mesh, at points where the ground state's bands lie at or near their edges, and where its own levels pointed to a narrower gap. So a place that symmetry doesn't fix is usually taken from those bands, and is only rough.", "The change that spin–orbit coupling makes to the gap is from HSE06 made self-consistent with it.", "HSE06's band edges weren't searched for again with the coupling, so its gap with that may really be narrower.", "Coordinates of k are in the reciprocal axes of the conventional cell."], "caution": "The crystal's structure or ground state is in some doubt; see the notes after the results.", "values": {"band_gap_eV": 3.74, "gap_type": "indirect, but nearly direct", "valence_top_at": "near k = (0.44, 0, 0)", "conduction_bottom_at": "Γ", "least_direct_gap_eV": 3.75, "least_direct_gap_at": "Γ", "band_gap_with_spin_orbit_eV": 3.47, "gap_type_with_spin_orbit": "direct, or nearly so", "least_direct_gap_with_spin_orbit_eV": 3.47}, "structure": {"cell": {"a": 10.134, "b": 4.869, "c": 19.846}, "sites": [["Rb", "4c", 0.0755, 0.25, 0.2104], ["Rb", "4c", 0.2541, 0.25, 0.9585], ["Ag", "4c", 0.1362, 0.25, 0.6365], ["I", "4c", 0.1925, 0.25, 0.7771], ["I", "4c", 0.3847, 0.25, 0.5706], ["I", "4c", 0.498, 0.25, 0.1016]], "relaxed_in": "r²SCAN+rVV10", "starting_structure": "a measured one from the Crystallography Open Database"}, "ground_state": {"method": "r²SCAN+rVV10", "program": "dft", "energy_above_hull_meV_per_atom": 0, "band_gap_eV": 3.11, "band_gap_with_spin_orbit_eV": 2.89, "magnetic_order": "none"}, "notes_on_the_results": {"notes": ["At their nearest, the two edges' k-points lie 0.28 Å⁻¹ apart.", "The remaining notes are on the crystal's structure and ground state.", "The ground state's band edges weren't searched for again with spin–orbit coupling, so its gap with that may be too wide."]}, "run_times": {"this_property": ["HSE06 single point with band energies, 2 runs (24 atoms): 27 s (6 k-points, bands at 1 k-point) and 34 s (8 k-points, bands at 5 k-points) on 32 vCPUs (AMD EPYC).", "HSE06+SOC single point with band energies (24 atoms, 6 k-points, bands at 1 k-point): 2.0 min on 32 vCPUs (AMD EPYC).", "Together these used 96 vCPU-minutes."]}}